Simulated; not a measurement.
{"formula": "MnTaO5", "space_group": "Pnma", "property": "electric field gradients and quadrupole couplings", "method": {"name": "r²SCAN+U (U = 1.7 eV on Mn)", "program": "dft", "known_error": "In our tests on 74 crystals, none a known magnet or with a U, 83 quadrupole couplings lay typically 10% from the measured ones, but small ones can be far off, and in four salts with nearly degenerate d orbitals Fe's Mössbauer splittings were mostly 1.6 to 3 times too large."}, "notes": ["The gradients are for atoms at rest. Vzz is the tensor's principal value of largest size. A coupling is the size of eQVzz/h, for the isotope's tabulated quadrupole moment Q (Stone, IAEA, INDC(NDS)-0833, 2021). A site's number counts its element's sites in the structure's order.", "Spin–orbit coupling is left out, which can move the gradients at and beside Ta. In our tests it moved some heavy elements' by next to nothing, and Bi's in Bi₂Se₃ by over half.", "The gradients are those of the magnetic state, whose order, uneven filling of the orbitals or slight distortion can give a site a gradient or an asymmetry that the structure's symmetry forbids. Where it makes a site's atoms differ, the largest is given. An NQR line leaves out the hyperfine field of that order, which would split it.", "The remaining notes are on the crystal's structure and ground state.", "In our tests on oxides, the gap in r²SCAN with a U missed measured ones by 0.5 eV on average, and was about as often too wide as too narrow.", "r²SCAN+U can choose the wrong magnetic order, or give one to a crystal that really has none."], "caution": "Some of these results are doubtful; see the notes after them.", "values": {"sites": {"Mn": {"Vzz_1e21_V_per_m2": 0.96, "asymmetry": 0.16, "Vzz_axis": "at 62° to its shortest bond (to O)", "isotope": "55Mn", "quadrupole_coupling_size_MHz": 7.65, "highest_NQR_line_MHz": 2.28}, "Ta": {"Vzz_1e21_V_per_m2": 3.98, "asymmetry": 0.82, "isotope": "181Ta", "quadrupole_coupling_size_MHz": 305, "highest_NQR_line_MHz": 60.6}, "O1": {"Vzz_1e21_V_per_m2": 2.25, "asymmetry": 0.24, "isotope": "17O", "quadrupole_coupling_size_MHz": 1.39, "highest_NQR_line_MHz": 0.413}, "O2": {"Vzz_1e21_V_per_m2": 7.98, "asymmetry": 0.11, "isotope": "17O", "quadrupole_coupling_size_MHz": 4.94, "highest_NQR_line_MHz": 1.48}, "O3": {"Vzz_1e21_V_per_m2": 8.08, "asymmetry": 0.06, "isotope": "17O", "quadrupole_coupling_size_MHz": 5.0, "highest_NQR_line_MHz": 1.5}, "O4": {"Vzz_1e21_V_per_m2": 7.75, "asymmetry": 0.08, "isotope": "17O", "quadrupole_coupling_size_MHz": 4.8, "highest_NQR_line_MHz": 1.44}}}, "structure": {"cell": {"a": 11.726, "b": 5.525, "c": 6.895}, "sites": [["Mn", "4c", 0.1551, 0.25, 0.4708], ["Ta", "4c", 0.4421, 0.25, 0.6613], ["O", "4a", 0, 0, 0], ["O", "4c", 0.0832, 0.25, 0.683], ["O", "4c", 0.2956, 0.25, 0.5239], ["O", "8d", 0.123, 0.5005, 0.3485]], "relaxed_in": "r²SCAN+U (U = 1.7 eV on Mn)", "starting_structure": "a guess, made by putting other elements into another crystal's structure, and relaxing or resizing it with learned potentials"}, "ground_state": {"method": "r²SCAN+U", "program": "dft", "energy_above_hull_meV_per_atom": 223, "magnetic_order": "antiferromagnetic"}, "notes_on_the_results": {"notes": ["By Löwdin's projections, Mn's d orbitals hold 5.02 electrons, and dxy + dx²−y² − (dxz + dyz)/2 − dz² is +0.02, with z along the axis of Vzz. These counts move charge from anions to cations, so they compare only between sites with like neighbours, and to about 0.03 electron. A positive imbalance makes Vzz more positive, but uneven p orbitals, which aren't counted, often outweigh it.", "Where the asymmetry is near 1, Vzz's sign and axis say little.", "The remaining notes are on the crystal's structure and ground state.", "The electrons with a U may settle in several states, and this is the lowest that a search found in this cell."]}, "run_times": {"this_property": ["r²SCAN+U single point with electric field gradients (28 atoms, 80 k-points, spin-polarised): 65 s on 16 vCPUs (AMD EPYC).", "r²SCAN+U single point (28 atoms, 80 k-points, spin-polarised): 82 s on 16 vCPUs (AMD EPYC).", "Together these used 39 vCPU-minutes."]}}